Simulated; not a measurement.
{"step": "Ni(tmeda)Cl2* + AlH(CH3)2* → Ni(tmeda)Cl* + AlH(CH3)2Cl*", "abbreviations": {"tmeda": "tetramethylethylenediamine, C6H16N2"}, "face": "NiAl(110)", "about": "Part of a network of reactions for the thermal atomic layer deposition of NiAl on itself. The slab was cut from the crystal at rev-vdW-DF2's lattice (a = 2.881 Å), and is 6.2 Å thick, with its lowest 50% of atoms held and Al and Ni outermost. In rev-vdW-DF2 it had the lowest surface energy of 8 endings of 5 low-index faces that aren't polar, each in its smallest cell, at chemical potentials midway between those of the film's equilibria with its two neighbouring solids. In rev-vdW-DF2's tests of this slab with Cl, CO and an adatom, a finer k-mesh than the energies' moved an energy of adsorption by up to 0.02 eV (1.2%), a wider cell (where the site was the same) by 0.01 eV (1.1%), and more held layers by 0.04 eV (2.9%), where the percentages are of those energies' mean size.", "method": "Plane-wave PAW DFT in our DFT code. rev-vdW-DF2 made the structures and vibrations, from starts that learned potentials proposed, and r²SCAN+rVV10, optB88-vdW and RPBE are single points on those structures. optB88-vdW is close kin to rev-vdW-DF2, so their agreement shows little, and RPBE has no dispersion, so it binds large fragments too weakly. A star marks what is adsorbed. Each fragment is alone in its cell on a clean face, where a film that grows is crowded and rough. Energies are electronic, with no zero-point energy unless they say so. The slab is Al56Ni56, with its lowest 56 atoms held, in a cell of 1.64 nm² by 25 Å, with a dipole correction. Its k-mesh is 2×2 shifted for structures and 3×3 for energies, which are extrapolated from a Gaussian smearing of 0.2 eV. Each energy had a search for lower electronic states. rev-vdW-DF2's also tested for a magnet, and the other methods have spin only where it found one. Wavenumbers are with the slab held still, so by the reduced mass the stretch of a bond to one of its atoms is too low, by up to about half where that atom is much the lighter. Reactants and products are each at their lowest found, and apart, from runs that aren't among those timed here. For a metal complex that any cycle doses, a whole silane, H2, O2, O3 and N2O, that is only among the forms in which it lands from the gas. Atoms count as bonded within 1.22 times the sum of their covalent radii plus 0.1 Å, and hollows of different stacking aren't told apart.", "search": "The learned potential PET-MAD began 36 scans and 80 guesses with the bonds half made, and refined the lowest. Another learned potential climbed from 32 copies of the lowest tops. DFT tried 3 of the lowest paths, and a lower one may exist. Moves between sites and conformers are taken to be faster than the step. One calculator jumped between all these structures, which is the likely cause of any warning on its trajectory's energy.", "known_errors": ["Against 15 barriers of small molecules on Ru, Rh, Ir and NiAl, derived from measurements (three are those of functionals that match molecular beams, one of them RPBE), the mean absolute error was 0.41 eV (46% of the mean size) in rev-vdW-DF2, 0.50 (55%) in r²SCAN+rVV10, 0.35 (39%) in optB88-vdW and 0.16 (18%) in RPBE. On average rev-vdW-DF2 put the 7 from the gas 0.56 eV (77%) too low, the 5 splittings on the surface 0.29 eV (31%) too low and the 3 recombinations 0.28 eV (22%) too high. In rev-vdW-DF2, 29 differences between them of over 0.2 eV (0.87 on average) were 58% off, and 86% had the right sign. So rev-vdW-DF2 missed our pass mark (0.2 eV and 25%, with differences under 50% off and 85% right in sign). RPBE met it. Trends between faces are barely tested. No measured case had a halogen, a precursor or a large ligand, or was on Mo or a silicide.", "In all 26 whole reactions that were checked against tabulated enthalpies (of metal halides, carbonyls and RuO₄), all four methods put the way from the gaseous precursor to the film too far uphill, by a mean 1.6 to 1.9 eV a molecule (47% to 57% of the mean size). Their spread doesn't show this error, and how it's shared among the steps is unknown.", "A random 162 steps were searched again on PET-MAD alone, about three times as hard and from another seed. In rev-vdW-DF2 its top was over 0.1 eV lower (about 14% of a typical barrier) in 24, and that much higher in 11. Only 10 of the lower ones were converged saddles that lead to the products, and those were at most 0.5 eV lower.", "As a test of the program alone, VASP made r²SCAN+rVV10 single points on the same structures for 1099 steps of smaller fragments without spin. Its barriers differed from our DFT code's by a mean 0.004 eV (0.6% of their mean size), and by at most 0.03."], "outcome": "On the lowest proposed path DFT couldn't converge this step's saddle, so the barrier is only an estimate, which may be too high or too low. The top is no stationary point: DFT relaxed it with its reacting coordinates held where PET-MAD's path was highest, and with springs on any other bond within the adsorbate that was about to part. Its distances from the slab were held too, as a first relaxation slid away from that point or was otherwise unsound. ", "reaction_energy_eV": {"rev-vdW-DF2": -0.55, "r²SCAN+rVV10": 0.0, "optB88-vdW": -0.67, "RPBE": -0.43, "range": "0.67 eV, 162% of their mean size (0.67 eV without RPBE)", "signs": "too near zero to tell"}, "in_rev-vdW-DF2": {"apart": {"Ni(tmeda)Cl2*": "Cl to 1 Al and 1 Ni; Cl to 1 Al", "AlH(CH3)2*": "Al to 2 Al and 2 Ni; H to 1 Ni", "AlH(CH3)2Cl*": "Cl to 1 Al; H to 1 Al", "Ni(tmeda)Cl*": "Ni to 2 Al and 2 Ni; N to 1 Al; Cl to 1 Ni"}, "at_the_top": {"bonds_to_the_slab_Å": {"Cl26–Al(s)": [2.39], "Cl27–Al(s)": [2.45], "Cl27–Ni(s)": [2.46, 2.49], "Al28–Ni(s)": [2.52, 2.55], "Al28–Al(s)": [2.85, 3.02], "H37–Ni(s)": [1.55]}, "own_bonds_Å": {"Ni1–N6": 2.07, "C2–N6": 1.48, "N6–C7": 1.48, "N6–C11": 1.49, "C11–C14": 1.51, "Ni1–N17": 2.0, "C14–N17": 1.49, "N17–C18": 1.48, "N17–C22": 1.48, "Ni1–Cl26": 2.22, "Ni1–Cl27": 2.65, "Al28–C29": 1.99, "Al28–C33": 2.01, "Al28–H37": 1.89}, "bader_charge_e": -0.54, "bader_charges_e": {"Ni1": 0.59, "C2": 0.28, "N6": -0.93, "C7": 0.31, "C11": 0.31, "C14": 0.3, "N17": -0.94, "C18": 0.29, "C22": 0.27, "Cl26": -0.72, "Cl27": -0.69, "Al28": 2.05, "C29": -0.69, "C33": -0.68}, "work_function_eV": {"clean": 4.87, "with_it": 3.46}, "d_band_centre_of_the_bonded_atoms_when_clean_eV": -1.54, "moment_of_the_cell_μB": 0.93, "largest_move_of_a_slab_atom_Å": 0.18}}, "notes": ["Ni(tmeda)Cl2* is taken as it lands from the gas, with no full bond from its Ni to the slab. A form with one may be much lower, and may be the one in which it lands on another face.", "Whatever has over nine atoms other than H is in a wider cell than the rest. Each energy is taken against its own cell's clean slab.", "Past the top further bonds part, to give Ni(tmeda)* + Al(CH3)2Cl* + Cl* + H*, so the path doesn't end at the equation's products, and any backward rate follows only from detailed balance."], "run_times": ["a search for a fragment's poses with the learned potential PET-MAD (139 atoms): 612 s on 16 vCPUs (AMD EPYC).", "a search for a step's saddles with the learned potential PET-MAD (149 atoms): 5,364 s on 16 vCPUs (AMD EPYC).", "rev-vdW-DF2 search for a saddle and its ends in our DFT code, with the learned potential PET-MAD choosing the steps (149 atoms): 10,079 s on 16 vCPUs (AMD EPYC).", "rev-vdW-DF2 relaxation of a slab in our DFT code (112 atoms): 39 s on 16 vCPUs (AMD EPYC).", "rev-vdW-DF2 single point on a slab in our DFT code, with a search for lower electronic states, 2 runs (112 atoms): 30 to 340 s each on 16 vCPUs (AMD EPYC).", "r²SCAN+rVV10 single point on a slab in our DFT code, with a search for lower electronic states (112 atoms): 181 s on 16 vCPUs (AMD EPYC).", "optB88-vdW single point on a slab in our DFT code, with a search for lower electronic states (112 atoms): 49 s on 16 vCPUs (AMD EPYC).", "RPBE single point on a slab in our DFT code, with a search for lower electronic states (112 atoms): 39 s on 16 vCPUs (AMD EPYC).", "searches for saddles and their ends with a learned potential, and not DFT (149 atoms): 40 s on one shared H100.", "rev-vdW-DF2 relaxation of a held top in our DFT code, with the learned potential PET-MAD choosing the steps (149 atoms): 192 s on 16 vCPUs (AMD EPYC).", "rev-vdW-DF2 single point on a slab in our DFT code, with a search for lower electronic states (149 atoms): 344 s on 32 vCPUs (Intel Xeon).", "r²SCAN+rVV10 single point on a slab in our DFT code, with a search for lower electronic states (149 atoms): 321 s on 32 vCPUs (Intel Xeon).", "optB88-vdW single point on a slab in our DFT code, with a search for lower electronic states (149 atoms): 240 s on 32 vCPUs (Intel Xeon).", "RPBE single point on a slab in our DFT code, with a search for lower electronic states (149 atoms): 174 s on 32 vCPUs (Intel Xeon).", "rev-vdW-DF2 force constants of an adsorbate by finite differences in our DFT code, 7 runs (149 atoms): 1,297 to 3,830 s each on 16 vCPUs (AMD EPYC, Intel Xeon)."]}